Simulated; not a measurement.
{"formula": "Pd6Au2Si", "space_group": "Amm2", "property": "relaxed structure and formation energy", "method": {"name": "r²SCAN", "program": "dft", "known_error": "On alloys and other crystals with few anions or none in our tests, it missed measured formation enthalpies by 0.05 eV per atom and volumes by 1.5% on average. Its competing phases and elements may have used any of our builds. Put on one zero, their energies agreed within 0.13 meV per atom in nine of ten, but about one magnetic run in fifty ended in another state."}, "notes": ["A learned potential took the relaxation's first steps, and DFT finished it. No distortion of lower symmetry was looked for, except any that an order of spins or orbitals brings, so the crystal may be unstable against one.", "The values with spin–orbit coupling rest on a further run, with no atom moved. All the others leave it out.", "The hull is built from a list of measured and predicted phases of these elements, in the same method. Most of those were relaxed by a learned potential and then loosely by DFT, which in a few left the potential's cell as it was.", "In our tests the cohesive energies of 22 transition metals missed by 0.4 eV per atom on average, and a compound carries its elements' errors in proportion.", "The states at the Fermi level are averaged over about 0.1 eV.", "A label such as Pd1 counts that element's sites, in the structure's order.", "The formation energy is relative to fcc Pd (ferromagnetic in r²SCAN, unlike the real metal; the moments lower that metal by about 10 meV per Pd atom), fcc Au and diamond Si.", "Our list of phases has no other structure of this formula, so none was compared."], "structure": {"cell": {"a": 2.87, "b": 12.833, "c": 7.549}, "sites": [["Pd", "2a", 0, 0, 0], ["Pd", "2b", 0.5, 0, 0.3325], ["Pd", "4d", 0, 0.1177, 0.582], ["Pd", "4e", 0.5, 0.1751, 0.8943], ["Au", "4d", 0, 0.1755, 0.2154], ["Si", "2b", 0.5, 0, 0.7434]], "relaxed_in": "r²SCAN", "before_relaxation": {"source": "a calculated one from the Alexandria database", "space_group": "Amm2", "cell": {"a": 2.896, "b": 12.945, "c": 7.629}, "sites": [["Pd", "2a", 0, 0, 0], ["Pd", "2b", 0.5, 0, 0.3329], ["Pd", "4d", 0, 0.1179, 0.5822], ["Pd", "4e", 0.5, 0.1753, 0.8948], ["Au", "4d", 0, 0.1753, 0.2159], ["Si", "2b", 0.5, 0, 0.7436]]}}, "values": {"formation_energy_eV_per_atom": -0.282, "energy_above_hull_meV_per_atom": 42, "cohesive_energy_eV_per_atom": 4.29, "band_gap_eV": 0.0, "states_at_fermi_level_per_eV_per_atom": 0.37, "unenhanced_sommerfeld_coefficient_mJ_per_K2_per_mol_of_atoms": 0.87, "density_g_per_cm3": 12.67, "volume_Å3_per_atom": 15.45, "magnetic_order": "none", "formation_energy_with_spin_orbit_eV_per_atom": -0.284, "band_gap_with_spin_orbit_eV": 0.0, "states_at_fermi_level_with_spin_orbit_per_eV_per_atom": 0.38, "dimensions_of_bonding": 3, "is_polar": true, "nearest_neighbours_Å": {"Pd–Si": 2.41, "Pd–Au": 2.75, "Pd–Pd": 2.78}, "neighbours": {"Pd1": "2 Si at 2.41 Å (73° apart), 2 Au at 2.78 Å and 8 Pd (4 at 2.78, 2 at 2.87 and 2 at 2.89 Å) [anticuboctahedron]", "Pd2": "8 Pd (4 at 2.81, 2 at 2.87 and 2 at 2.89 Å), 4 Au at 2.81 Å and 1 Si at 3.10 Å", "Pd3": "2 Si at 2.41 Å (73° apart), 7 Pd at 2.81 to 3.02 Å and 2 Au at 2.84 and 2.87 Å", "Pd4": "1 Si at 2.52 Å, 4 Au (2 at 2.75 and 2 at 2.82 Å) and 6 Pd (2 at 2.78, 2 at 2.86 and 2 at 2.87 Å)", "Au": "9 Pd at 2.75 to 2.87 Å and 2 Au at 2.87 Å", "Si": "9 Pd (6 at 2.41, 2 at 2.52 and 1 at 3.10 Å) and 2 Si at 2.87 Å"}, "lowest_mixture_of_other_formulas": [{"formula": "PdAu", "space_group": "I4_1/amd", "share_of_atoms": 0.444, "formation_energy_eV_per_atom": -0.111, "structure_is_from": "our own calculations"}, {"formula": "Pd9Si2", "space_group": "Pnma", "share_of_atoms": 0.407, "formation_energy_eV_per_atom": -0.451, "structure_is_from": "the Materials Project"}, {"formula": "Pd3Si", "space_group": "Pnma", "share_of_atoms": 0.148, "formation_energy_eV_per_atom": -0.608, "structure_is_from": "the Materials Project"}], "energy_above_that_mixture_meV_per_atom": 42}, "notes_on_the_results": {"notes": ["No lower state came from starting with parallel spins."]}, "run_times": {"relaxation_and_ground_state": ["The learned potential PET-MAD, first guess at the structure, which DFT may not use (9 atoms): 21 s on 4 vCPUs (AMD EPYC).", "r²SCAN single point, 5 runs (9 atoms): from 14 s (216 k-points, light settings) to 55 s (660 k-points) on 4 vCPUs (AMD EPYC), summing to 2.3 min.", "r²SCAN relaxation (9 atoms, 288 k-points, 6 steps): 14 s on 16 vCPUs (AMD EPYC).", "r²SCAN single point with band energies (9 atoms, 294 k-points, bands at 258 k-points): 21 s on 16 vCPUs (AMD EPYC).", "r²SCAN single point with density of states (9 atoms, 150 k-points, 1,200-point k-mesh for the density of states): 16 s on 16 vCPUs (Intel Xeon).", "r²SCAN+SOC single point with density of states (9 atoms, 150 k-points, 1,200-point k-mesh for the density of states): 44 s on 16 vCPUs (AMD EPYC).", "Together these used 36 vCPU-minutes."]}}